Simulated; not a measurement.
{"formula": "K4PaPu3O12", "space_group": "Im-3m", "property": "Bader charges", "method": {"name": "r²SCAN+U (U = 1 eV on Pu), with Bader's analysis of the density", "program": "our DFT code", "known_error": "In our tests on over 100 crystals, our DFT code's and VASP's mean charges of an element differed by 0.01 e in the median, and by about 0.3 e at most, in perchlorates, where our DFT code's match a calculation with all the electrons."}, "notes": ["A Bader charge is not an oxidation state: in a salt it's usually smaller, and in an alloy it also counts how the atoms share the space.", "Our own script averages the atoms' charges, and gives any maximum of the density on a bond between two like atoms of a non-metal or metalloid to those atoms.", "The values leave out spin–orbit coupling.", "The remaining notes are on the crystal's structure and ground state.", "Few compounds of Pa have been made, so a missing competing phase is likelier than usual.", "With spin–orbit coupling a gap in r²SCAN+U is usually too narrow, so it needn't be nearer the real one than the gap without.", "r²SCAN+U can choose the wrong magnetic order, or give one to a crystal that really has none."], "caution": "The crystal's structure or ground state is in some doubt; see the notes after the results.", "values": {"mean_charges_e": {"K": 0.85, "Pa": 2.96, "Pu": 2.64, "O": -1.19}, "mean_basin_volumes_Å3": {"K": 18.3, "Pa": 15.4, "Pu": 14.7, "O": 15.2}}, "structure": {"cell": {"a": 8.573}, "sites": [["K", "8c", 0.25, 0.25, 0.25], ["Pa", "2a", 0, 0, 0], ["Pu", "6b", 0, 0.5, 0.5], ["O", "12d", 0.25, 0, 0.5], ["O", "12e", 0.2519, 0, 0]], "relaxed_in": "r²SCAN+U (U = 1 eV on Pu)", "starting_structure": "a calculated one from the Alexandria database"}, "ground_state": {"method": "r²SCAN+U", "program": "our DFT code", "energy_above_hull_meV_per_atom": 21, "magnetic_order": "antiferromagnetic"}, "notes_on_the_results": {"notes": ["The remaining notes are on the crystal's structure and ground state.", "The ground state's moments on plutonium are the spins alone, without the orbital moments that spin–orbit coupling brings. The real moments on plutonium, and their order, may be quite different, or they may vanish.", "The ground state's band edges weren't searched for again with spin–orbit coupling, so its gap with that may be too wide."]}, "run_times": {"this_property": ["Our DFT code, r²SCAN+U single point with Bader charges (40 atoms, 54 k-points, spin-polarised): 53 s on 16 vCPUs (Intel Xeon)."]}}